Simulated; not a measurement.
{"formula": "KGa(SeO3)2", "space_group": "Pnma", "property": "band gap", "method": {"name": "HSE06, without phonons or spin–orbit coupling, but for the values that name the coupling", "program": "dft", "known_error": "In our tests on crystals other than halides to which it gave 4 to 6 eV, HSE06 missed 14 measured band gaps by 0.4 eV on average, nearly always too narrow, and 28 edges of absorption by as much, either way."}, "structure": {"cell": {"a": 14.98, "b": 5.343, "c": 7.339}, "sites": [["K", "4c", 0.1111, 0.25, 0.0708], ["Ga", "4c", 0.3722, 0.25, 0.1909], ["Se", "4c", 0.0231, 0.25, 0.6155], ["Se", "4c", 0.2253, 0.25, 0.494], ["O", "4c", 0.3371, 0.25, 0.4488], ["O", "4c", 0.4113, 0.25, 0.93], ["O", "8d", 0.0333, 0.003, 0.7608], ["O", "8d", 0.2208, 0.005, 0.6432]], "relaxed_in": "r²SCAN", "starting_structure": "a measured one from the Crystallography Open Database"}, "values": {"band_gap_eV": 5.13, "gap_type": "direct", "valence_top_at": "Γ", "conduction_bottom_at": "Γ", "least_direct_gap_eV": 5.13, "band_gap_with_spin_orbit_eV": 5.12}, "ground_state": {"method": "r²SCAN", "program": "dft", "energy_above_hull_meV_per_atom": 0, "band_gap_eV": 4.15, "magnetic_order": "none"}, "notes_on_the_results": {"notes": ["The gap with spin–orbit coupling is HSE06's, less the 0.01 eV that the coupling takes from the gap in r²SCAN on this structure."]}, "run_times": {"this_property": ["HSE06 single point with band energies (40 atoms, 8 k-points, bands at 5 k-points): 48 s on 16 vCPUs (AMD EPYC).", "r²SCAN+SOC single point with band energies (40 atoms, 24 k-points, with a search for the band edges over many further k-points): 42 s on 16 vCPUs (AMD EPYC).", "Together these used 24 vCPU-minutes.", "Of these, the runs added for a study of the band edges with spin–orbit coupling (methods run: r²SCAN+SOC) used 11 vCPU-minutes.", "A calculation may also rest on runs that weren't added for it."]}}